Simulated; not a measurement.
{"title": "AsH₂C(CH₃)₃(g) → AsH₂* + C(CH₃)₃*, at two bonded surface atoms (bare In and bare P) on InP(110)", "sort": "dissociative adsorption", "process": "epitaxy on InP from the vapour, or its doping, pretreatment or contamination", "equation": "AsH₂C(CH₃)₃(g) → AsH₂* + C(CH₃)₃*", "surface": "InP(110): unreconstructed, and the face of cleavage rather than the usual one of growth. It is clean. The site is two bonded surface atoms (In and P), which are bare. In the equation, * marks a group on the surface.", "molecules": ["tert-butylarsine"], "series": [{"series": "dissociative adsorption, as the reaction changes (crystal: InP; face: (110); cover of the other sites: none; at two bonded surface atoms (bare In and bare P))", "what_changes": "the reaction", "here": "AsH₂C(CH₃)₃(g) → AsH₂* + C(CH₃)₃*"}, {"series": "dissociative adsorption, as the face changes (reaction: AsH₂C(CH₃)₃(g) → AsH₂* + C(CH₃)₃*; crystal: InP; cover of the other sites: none)", "what_changes": "the face", "here": "(110), at two bonded surface atoms (bare In and bare P)"}, {"series": "dissociative adsorption, as the crystal changes (reaction: AsH₂C(CH₃)₃(g) → AsH₂* + C(CH₃)₃*; face: (110); cover of the other sites: none; site: two bonded surface atoms)", "what_changes": "the crystal", "here": "InP, at two bonded surface atoms (bare In and bare P)"}], "method": {"slab": "The slab has 5 atomic layers, and was built at the bulk's r²SCAN+rVV10 lattice constants. Its lowest layer is held, as is the underside's ending of H. The top's reconstruction and cover were chosen, and weren't tested against others. For this record DFT relaxed all but the 24 held atoms of the slab's 72 (In₃₀P₃₀H₁₂), in a periodic cell of 12.49 by 11.77 Å at 90° (1.47 nm²) that is 27.5 Å high.", "dft": "Plane-wave PAW DFT in our DFT code, with a cutoff of 510 eV (around which the plane waves fade out), a 2×2 mesh of k-points shifted from Γ by 0.5 and 0.5 of a step, Gaussian smearing of 0.02 eV and a dipole correction. Each gas is one molecule in a box, at the same cutoff. Structures were converged on r²SCAN+rVV10's own forces, to 0.03 eV/Å unless a doubt says otherwise, by our optimiser, in which a learned potential only chooses the next point. Each energy is then a single point with a search for lower electronic states, magnetic ones included. The values in HSE06-D3(BJ), rev-vdW-DF2, RPBE and ωB97M-V are such single points on r²SCAN+rVV10's structures, and not those methods' own minima or saddles. RPBE has no dispersion term, so can put a state that dispersion binds, as it does a large adsorbed molecule, far too high.", "search": "Paths were searched with the potential PET-MAD (PET-MAD-S 1.6, learned from r²SCAN without spin), with D3(BJ) added. From 2 choices of reacting atoms it relaxed 336 poses with the bonds half made, tried to climb from 50 of them to saddles, and drove the bonds from 78 other starts, and found 16 paths, repeats included. The choices were of these sorts: AsH₂ goes to the In atom and C(CH₃)₃ to the P atom; AsH₂ goes to the P atom and C(CH₃)₃ to the In atom. 2 of the lowest paths were then tried in DFT. A path, or another reaction altogether, may exist.", "warnings": "The optimiser's points go through the program's interface for dynamics, which can warn of a trajectory's energy whenever the search jumps to an unrelated structure. A real change of electronic state at a given structure shows against its single point, and is then listed as a doubt."}, "known_errors": ["This sort of step missed our check against measurements. Against 3 measured activation energies of hydrides' and HCl's sticking on Si(001) and Ge(001), with zero-point terms added and the lowest of our mechanisms for each, r²SCAN+rVV10 was off by 0.33 eV on average (98% of their mean size), and too low in each. On the same structures the error was 0.26 eV (77%) in HSE06-D3(BJ), 0.21 eV (62%) in rev-vdW-DF2, 0.19 eV (57%) in RPBE. An apparent activation energy of sticking is only a rough measure of the saddle's energy from the gas.", "In 94 random steps of this kind, a second search with two to four times the tries found a path more than 0.1 eV lower, or one with no barrier, in 6, where barriers averaged 1.0 eV. Six slower ones hadn't ended, and neither search can find a mechanism that wasn't among its routes.", "On our structures, mostly of non-metals, VASP's single points repeated 133 of r²SCAN+rVV10's barriers to 0.008 eV on average (1% of their mean size), and 159 reaction energies to 0.012 eV (1%). A finer k-mesh moved such values by under 0.01 eV on average (under 1%), and by 0.17 eV at most.", "Energies are electronic ones, extrapolated to no smearing, with no zero-point, thermal or entropy terms and no spin–orbit coupling. They hold for this slab and coverage, and the slab's size wasn't varied for this case."], "reacting_bonds": {"where_the_product's_search_began": "AsH₂ goes to the In atom and C(CH₃)₃ to the P atom", "bonds_to_form": ["As73–In8", "C74–P4"], "bonds_to_break": ["As73–C74"]}, "outcome": "No path for this step was found, so the barrier is unknown. One search ended thus: “It reacted in another way first.” The product is the lowest that a separate search with the potential found, relaxed by DFT.", "values": [{"quantity": "barrier", "definition": "No path was found.", "eV": null}, {"quantity": "adsorption energy", "definition": "The energy of the adsorbed complex less that of the reactants apart. It's negative where the gas binds, before it reacts. Only places near the reacting sites were searched.", "eV": {"r²SCAN+rVV10": -1.0, "HSE06-D3(BJ)": -1.22, "rev-vdW-DF2": -0.84, "RPBE": -0.11, "ωB97M-V": -1.05}, "agreement": "The slab's 4 methods with dispersion agree on the sign, and span 0.38 eV, or 38% of r²SCAN+rVV10's value. RPBE, without dispersion, has the same sign as r²SCAN+rVV10."}, {"quantity": "reaction energy", "definition": "The energy of the surface after the step less that of the reactants apart. It's negative where the step releases energy.", "eV": {"r²SCAN+rVV10": -1.34, "HSE06-D3(BJ)": -1.62, "rev-vdW-DF2": -1.18, "RPBE": -0.04, "ωB97M-V": -1.48}, "agreement": "The slab's 4 methods with dispersion agree on the sign, and span 0.44 eV, or 33% of r²SCAN+rVV10's value. RPBE, without dispersion, has the same sign as r²SCAN+rVV10."}], "states": {"about": "All of these are r²SCAN+rVV10's, unless a key names another method. An atom's number is its place in the cell, and a bonded neighbour is any atom within about 1.3 times the sum of the covalent radii, which at a saddle can be a mere contact. Energies count from the surface before the step, with any arriving gas far away. Stiff vibrations are the harmonic ones above 1300 cm⁻¹, of the atoms around the reacting bonds alone. A slab's gap and edges are those of the whole thin slab at its k-points, surface states and underside included, so they aren't the material's own. Those points omit Γ, so they can overstate even the slab's gap, and serve only to compare states. Where a molecule has no bound empty level, its LUMO is a state of its box. The dipole is the whole cell's, and is positive where its positive end is on top.", "in_order": [{"state": "the surface before the step", "is": "a minimum", "bonded_neighbours_Å": {"P4": "In7 2.51, In8 2.51, In16 2.57", "In8": "P5 2.51, P4 2.51, P20 2.52"}, "bader_charges_e": {"P4": -0.82, "In8": 0.87}, "gap_eV": {"r²SCAN+rVV10": 1.96, "HSE06-D3(BJ)": 2.37}, "band_edges_from_the_vacuum_eV": {"r²SCAN+rVV10": {"highest_filled": -5.62, "lowest_empty": -3.65}, "HSE06-D3(BJ)": {"highest_filled": -5.82, "lowest_empty": -3.45}}, "dipole_e_Å": -0.02}, {"state": "the arriving gas", "is": "a molecule of AsC₄H₁₁", "lengths_Å": {"As73–C74": 2.01}, "stiff_vibrations_per_cm": [2159, 2173], "bonded_neighbours_Å": {"As73": "H88 1.52, H87 1.52, C74 2.01", "C74": "C79 1.52, C83 1.53, C75 1.53, As73 2.01"}, "bader_charges_e": {"As73": 0.73, "C74": -0.19}, "homo_lumo_gap_eV": {"r²SCAN+rVV10": 5.76, "HSE06-D3(BJ)": 5.99}}, {"state": "the adsorbed complex", "is": "a minimum off the path, the lowest that was found with the gas whole, which may lie at another site", "energy_eV": -1.0, "lengths_Å": {"As73–C74": 1.99, "As73–In2": 2.81, "H85–In3": 3.04}, "stiff_vibrations_per_cm": [2216, 2251], "bonded_neighbours_Å": {"In2": "P10 2.54, P11 2.54, P14 2.54, As73 2.81", "In3": "P11 2.50, P12 2.51, P15 2.52", "As73": "H88 1.50, H87 1.51, C74 1.99, In2 2.81", "C74": "C75 1.52, C79 1.52, C83 1.53, As73 1.99", "H85": "C83 1.09"}, "bader_charges_e": {"In2": 0.91, "In3": 0.86, "As73": 0.69, "C74": -0.19, "H85": -0.02, "sum over the atoms from the gas": 0.15}, "gap_eV": {"r²SCAN+rVV10": 1.97, "HSE06-D3(BJ)": 2.39}, "dipole_e_Å": 0.62, "other_bonds_since_the_reactants": "In2–As73 formed"}, {"state": "the surface after the step", "is": "a minimum", "energy_eV": -1.34, "lengths_Å": {"As73–In8": 2.64, "C74–P4": 1.91, "As73–C74": 4.67}, "stiff_vibrations_per_cm": [2131, 2171], "bonded_neighbours_Å": {"P4": "C74 1.91, In7 2.54, In16 2.59, In8 2.65", "In8": "P5 2.56, P20 2.57, P4 2.65, As73 2.64", "As73": "H88 1.52, H87 1.53, In8 2.64", "C74": "C79 1.53, C83 1.53, C75 1.53, P4 1.91"}, "bader_charges_e": {"P4": -0.32, "In8": 0.88, "As73": 0.27, "C74": -0.27, "sum over the atoms from the gas": -0.52}, "gap_eV": {"r²SCAN+rVV10": 1.98, "HSE06-D3(BJ)": 2.4}, "band_edges_from_the_vacuum_eV": {"r²SCAN+rVV10": {"highest_filled": -5.36, "lowest_empty": -3.38}, "HSE06-D3(BJ)": {"highest_filled": -5.6, "lowest_empty": -3.2}}, "dipole_e_Å": 0.17}]}, "structures": {"about": "Positions in Å of the reacting groups and the atoms that hold them, with the vacuum along +z. The slab is periodic in its plane, so two bonded atoms may be printed a cell apart. The minima and saddles are r²SCAN+rVV10's.", "the surface before the step": "P4 2.08 4.15 15.97; P5 6.24 4.14 15.97; In7 0.00 5.39 15.32; In8 4.16 5.39 15.32; In16 2.08 2.87 13.75; P20 4.16 7.28 13.66", "the surface after the step": "P4 2.11 4.38 15.76; P5 6.25 4.17 16.00; In7 -0.13 5.46 15.30; In8 4.32 5.85 15.87; In16 2.10 2.82 13.69; P20 4.17 7.22 13.70; As73 4.18 7.41 17.99; C74 1.94 3.37 17.37; C75 1.33 4.27 18.45; H76 1.31 3.72 19.40; H77 1.91 5.18 18.59; H78 0.30 4.54 18.21; C79 1.05 2.14 17.16; H80 0.92 1.62 18.12; H81 0.06 2.41 16.78; H82 1.53 1.45 16.47; C83 3.33 2.91 17.80; H84 3.98 3.74 18.07; H85 3.24 2.27 18.69; H86 3.83 2.34 17.02; H87 4.32 6.19 18.90; H88 2.67 7.30 18.01"}, "run_times": ["relaxations with the learned potential PET-MAD and D3(BJ) (72 atoms): 19 s on 8 vCPUs (AMD EPYC).", "search for the step's paths with the learned potential PET-MAD and D3(BJ), 2 runs (88 atoms): 7,590 to 13,238 s each on 16 vCPUs (AMD EPYC).", "r²SCAN+rVV10 relaxation in our DFT code, with the learned potential PET-MAD choosing the steps, 7 runs (72 to 88 atoms): 41 to 384 s each on 16 vCPUs (AMD EPYC, Intel Xeon).", "r²SCAN+rVV10 single point in our DFT code, with a search for lower electronic states, 7 runs (72 to 88 atoms): 69 to 349 s each on 16 vCPUs (AMD EPYC, AMD EPYC 9755, Intel Xeon, Intel Xeon 6975P-C).", "r²SCAN+rVV10 relaxation of a molecule in our DFT code, with the learned potential PET-MAD choosing the steps (16 atoms): 36 s on 8 vCPUs (AMD EPYC).", "r²SCAN+rVV10 single point of a molecule in our DFT code, with a search for lower electronic states (16 atoms): 24 s on 8 vCPUs (AMD EPYC).", "r²SCAN+rVV10 search for saddles and their ends in our DFT code, with the learned potential PET-MAD choosing the steps, 2 runs (88 atoms): 8,980 to 10,071 s each on 16 vCPUs (AMD EPYC, Intel Xeon).", "search for the lowest product with the learned potential PET-MAD and D3(BJ) (88 atoms): 349 s on 16 vCPUs (AMD EPYC).", "rev-vdW-DF2 single point of a molecule in our DFT code, with a search for lower electronic states (16 atoms): 18 s on 8 vCPUs (AMD EPYC).", "RPBE single point of a molecule in our DFT code, with a search for lower electronic states (16 atoms): 15 s on 8 vCPUs (AMD EPYC).", "HSE06-D3(BJ) single point of a molecule in our DFT code, with a search for lower electronic states (16 atoms): 27 s on 8 vCPUs (AMD EPYC).", "ωB97M-V single point of a molecule in our DFT code, with a search for lower electronic states (16 atoms): 60 s on 8 vCPUs (AMD EPYC).", "rev-vdW-DF2 single point in our DFT code, with a search for lower electronic states, 4 runs (72 to 88 atoms): 60 to 132 s each on 16 vCPUs (AMD EPYC, Intel Xeon).", "RPBE single point in our DFT code, with a search for lower electronic states, 4 runs (72 to 88 atoms): 41 to 127 s each on 16 vCPUs (AMD EPYC, AMD EPYC 9755, Intel Xeon).", "HSE06-D3(BJ) single point in our DFT code, with a search for lower electronic states (72 atoms): 20 s on one H200.", "ωB97M-V single point in our DFT code, with a search for lower electronic states (72 atoms): 55 s on one H200.", "HSE06-D3(BJ) single point in our DFT code, with a search for lower electronic states, 3 runs (88 atoms): 23 to 31 s each on one H100.", "ωB97M-V single point in our DFT code, with a search for lower electronic states, 3 runs (88 atoms): 67 to 74 s each on one H100.", "r²SCAN+rVV10 force constants by finite differences in our DFT code, 4 runs (72 to 88 atoms): 354 to 2,278 s each on 16 vCPUs (AMD EPYC, Intel Xeon).", "r²SCAN+rVV10 force constants by finite differences in our DFT code (16 atoms): 247 s on 8 vCPUs (Intel Xeon)."]}